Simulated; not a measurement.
{"formula": "C6H6MnO6S", "space_group": "Pnma", "property": "electric field gradients and quadrupole couplings", "method": {"name": "r²SCAN+rVV10", "program": "dft", "known_error": "In our tests on 74 crystals, none a known magnet or with a U, 83 quadrupole couplings lay typically 10% from the measured ones, but small ones can be far off, and in four salts with nearly degenerate d orbitals Fe's Mössbauer splittings were mostly 1.6 to 3 times too large."}, "notes": ["The gradients are for atoms at rest. Vzz is the tensor's principal value of largest size. A coupling is the size of eQVzz/h, for the isotope's tabulated quadrupole moment Q (Stone, IAEA, INDC(NDS)-0833, 2021). A site's number counts its element's sites in the structure's order.", "The gradients are those of the magnetic state, whose order, uneven filling of the orbitals or slight distortion can give a site a gradient or an asymmetry that the structure's symmetry forbids. Where it makes a site's atoms differ, the largest is given. An NQR line leaves out the hyperfine field of that order, which would split it.", "Our tests had no ²H. Where water or a CH₃, NH₃ or NH₄ group turns, a measured coupling is an average, and can be far smaller.", "The remaining notes are on the crystal's structure and ground state.", "Without a U, the gap in r²SCAN+rVV10 of a compound with moments on an open d shell can be several times too narrow.", "r²SCAN+rVV10 can choose the wrong magnetic order, or give one to a crystal that really has none."], "structure": {"cell": {"a": 7.032, "b": 17.912, "c": 6.869}, "sites": [["Mn", "4a", 0, 0, 0], ["H", "8d", 0.0907, 0.0644, 0.3641], ["H", "8d", 0.1085, 0.5282, 0.6486], ["H", "8d", 0.2119, 0.6763, 0.8414], ["C", "8d", 0.2125, 0.1034, 0.7088], ["C", "8d", 0.2364, 0.7109, 0.9682], ["C", "8d", 0.2315, 0.1817, 0.6521], ["O", "8d", 0.0179, 0.5584, 0.7236], ["O", "8d", 0.1694, 0.0881, 0.8818], ["O", "8d", 0.2625, 0.5536, 0.0762], ["S", "4c", 0.2033, 0.25, 0.8243]], "relaxed_in": "r²SCAN+rVV10", "starting_structure": "a measured one from the Crystallography Open Database"}, "values": {"sites": {"Mn": {"Vzz_1e21_V_per_m2": 1.74, "asymmetry": 0.65, "Vzz_axis": "at 78° to its shortest bond (to O)", "isotope": "55Mn", "quadrupole_coupling_size_MHz": 13.9, "highest_NQR_line_MHz": 3.9}, "H1": {"Vzz_1e21_V_per_m2": 3.54, "asymmetry": 0.11, "isotope": "2H", "quadrupole_coupling_size_MHz": 0.245, "highest_NQR_line_MHz": 0.19}, "H2": {"Vzz_1e21_V_per_m2": 3.42, "asymmetry": 0.14, "isotope": "2H", "quadrupole_coupling_size_MHz": 0.236, "highest_NQR_line_MHz": 0.185}, "H3": {"Vzz_1e21_V_per_m2": 2.84, "asymmetry": 0.06, "isotope": "2H", "quadrupole_coupling_size_MHz": 0.196, "highest_NQR_line_MHz": 0.15}, "C1": {"Vzz_1e21_V_per_m2": 3.43, "asymmetry": 0.47}, "C2": {"Vzz_1e21_V_per_m2": 2.77, "asymmetry": 0.24}, "C3": {"Vzz_1e21_V_per_m2": -1.91, "asymmetry": 0.29}, "O1": {"Vzz_1e21_V_per_m2": -13.0, "asymmetry": 0.78, "isotope": "17O", "quadrupole_coupling_size_MHz": 8.05, "highest_NQR_line_MHz": 2.21}, "O2": {"Vzz_1e21_V_per_m2": -13.3, "asymmetry": 0.54, "isotope": "17O", "quadrupole_coupling_size_MHz": 8.21, "highest_NQR_line_MHz": 2.34}, "O3": {"Vzz_1e21_V_per_m2": -12.5, "asymmetry": 0.79, "isotope": "17O", "quadrupole_coupling_size_MHz": 7.76, "highest_NQR_line_MHz": 2.12}, "S": {"Vzz_1e21_V_per_m2": 15.4, "asymmetry": 0.39, "isotope": "33S", "quadrupole_coupling_size_MHz": 25.8, "highest_NQR_line_MHz": 13.2}}}, "ground_state": {"method": "r²SCAN+rVV10", "program": "dft", "energy_above_hull_meV_per_atom": 133, "magnetic_order": "antiferromagnetic"}, "notes_on_the_results": {"notes": ["By Löwdin's projections, Mn's d orbitals hold 5.20 electrons, and dxy + dx²−y² − (dxz + dyz)/2 − dz² is +0.02, with z along the axis of Vzz. These counts move charge from anions to cations, so they compare only between sites with like neighbours, and to about 0.03 electron. A positive imbalance makes Vzz more positive, but uneven p orbitals, which aren't counted, often outweigh it."]}, "run_times": {"this_property": ["r²SCAN+rVV10 single point with electric field gradients (80 atoms, 60 k-points, spin-polarised): 2.0 min on 16 vCPUs (AMD EPYC).", "r²SCAN+rVV10 single point (80 atoms, 60 k-points, spin-polarised): 2.6 min on 16 vCPUs (AMD EPYC).", "Together these used 74 vCPU-minutes."]}}